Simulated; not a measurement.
{"formula": "Au2Al", "space_group": "I4/mmm", "property": "electron–phonon coupling and superconductivity", "method": {"name": "An attempt at harmonic phonons and their coupling to the electrons by linear response in r²SCAN, without spin–orbit coupling", "program": "dft", "known_error": "In our tests, several metals that have been made had an imaginary phonon in PBEsol, and of the 48 that didn't, three had one in r²SCAN."}, "notes": ["The remaining notes are on the crystal's structure and ground state.", "A real form can lie above another if it is made at high pressure or temperature. DFT can also misrank two forms, as r²SCAN puts rutile above anatase, and hcp Co above bcc."], "caution": "The crystal's structure or ground state is in some doubt; see the notes after the results.", "values": {"electron_phonon_coupling_lambda": null, "superconducting_temperature_K": null}, "structure": {"cell": {"a": 3.336, "c": 8.829}, "sites": [["Au", "4e", 0, 0, 0.3441], ["Al", "2a", 0, 0, 0]], "relaxed_in": "r²SCAN", "starting_structure": "a calculated one from the Materials Project"}, "ground_state": {"method": "r²SCAN", "program": "dft", "energy_above_hull_meV_per_atom": 18, "magnetic_order": "none"}, "notes_on_the_results": {"notes": ["No value is given. In r²SCAN it has an imaginary harmonic phonon, of 4.5i meV at q = (0.5, 0, 0) in the reciprocal axes of the cell that is given. The crystal may distort, or be held by its atoms' own motion, or the functional may be wrong. A mode this small can also come from too few k-points. In that phonon, Au has 65% of the atoms' mean square displacement and Al 35%. That displacement is 60% along c and 40% in the plane of a and b. Of the mean square motion between Au and its nearest neighbours (Au and Al), 3% is along the bonds and the rest across them. Spin–orbit coupling is left out, which may matter with Au.", "The remaining notes are on the crystal's structure and ground state.", "Another structure of this formula, one built by analogy in space group Cmc2_1, lies 14 meV per atom below the crystal."]}, "run_times": {"this_property": ["r²SCAN single point (3 atoms, 200 k-points): 4 s on 4 vCPUs (AMD EPYC).", "r²SCAN relaxation (3 atoms, 864 k-points, 6 steps): 11 s on 4 vCPUs (AMD EPYC).", "r²SCAN relaxation (3 atoms, 4,608 k-points, 5 steps): 8 s on 16 vCPUs (AMD EPYC).", "r²SCAN DFPT electron–phonon coupling with its ground state, Boltzmann resistivity and Eliashberg equations, stopped early after an imaginary phonon (3 atoms, 864 k-points, 32-point q-mesh): 50 s on 16 vCPUs (AMD EPYC).", "Together these used 16 vCPU-minutes."]}}